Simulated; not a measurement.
{"formula": "Tl2TcCl6", "space_group": "P-3m1", "property": "refractive index and optical absorption", "method": {"name": "r²SCAN+rVV10 by independent particles, moved to HSE06's gap, without excitons, local fields, phonons or spin–orbit coupling", "program": "dft", "known_error": "We have no test on magnets, and in our tests on 54 other crystals with direct gaps over 1.2 eV, it missed the refractive index measured below the gap by 3% on average."}, "notes": ["In a magnet one shift for all transitions is crude, and those within an ion's own shell, which colour many such crystals, are missing. With Tl, spin–orbit coupling could lower the edge by anything from almost nothing to about 1.2 eV, and no value from this spectrum is corrected for that. If p, d or f levels of Tl form a band edge, spin–orbit coupling mixes them, which can brighten a weak or forbidden transition, though not one that parity forbids.", "Spin–orbit coupling, which is left out, may change the gap and this spectrum.", "The onsets share the error of HSE06's gap. In our one test on a magnet of a 4d or 5d metal HSE06's gap was about 2 eV wider than the measured one, and in 44 magnetic insulators of 3d metals it missed by 0.7 eV on average.", "The remaining notes are on the crystal's structure and ground state.", "A non-collinear magnetic order, of which none was calculated, may be lower.", "Without a U, the gap in r²SCAN+rVV10 of a compound with moments on an open d shell can be several times too narrow.", "r²SCAN+rVV10 can choose the wrong magnetic order, or give one to a crystal that really has none."], "caution": "Some of these results are doubtful; see the notes after them.", "values": {"refractive_index_at_long_wavelengths": 2.16, "electronic_permittivity": 4.66, "refractive_index_at_589_nm": 2.27, "refractive_index_at_589_nm_by_polarisation": {"across c": 2.29, "along c": 2.24}, "birefringence_at_long_wavelengths": 0.047, "birefringence_at_589_nm": 0.055, "abbe_number": 12, "onset_of_direct_absorption_at_1_per_μm_eV": 3.05, "onset_above_band_gap_eV": 0.23, "onset_of_direct_absorption_at_10_per_μm_eV": 3.15, "direct_absorption_at_589_nm_per_μm": 0, "efficiency_of_an_ideal_solar_cell_0.5_μm_thick_by_direct_absorption_percent": 3.1}, "structure": {"cell": {"a": 6.828, "c": 5.689}, "sites": [["Tl", "2d", "1/3", "2/3", 0.2282], ["Tc", "1a", 0, 0, 0], ["Cl", "6i", 0.1643, 0.8357, 0.7658]], "relaxed_in": "r²SCAN+rVV10", "starting_structure": "a calculated one from the Open Quantum Materials Database"}, "ground_state": {"method": "r²SCAN+rVV10", "program": "dft", "energy_above_hull_meV_per_atom": 23, "magnetic_order": "antiferromagnetic"}, "notes_on_the_results": {"notes": ["Every transition is moved up by 1.01 eV, which makes the least direct gap 3.02 eV, as in HSE06. The band gap in HSE06 is 2.82 eV, and without phonons nothing is absorbed between the two.", "The transition across r²SCAN+rVV10's least direct gap is weak: its Kane energy 2|p|²/m is 0.04 eV, as a mean over polarisations (0.05 across c and 0.01 along c). The first transition at that point whose mean Kane energy is 1 eV or more lies 2.52 eV higher.", "The polarisations' onsets lie close together: their spread, from where one reaches 1 per μm to where all do, is 0.02 eV.", "Up to 10 eV, the mean ε₂, smoothed by 0.1 eV, has 5 peaks, of which the lowest in energy and the most prominent are 1.9 at 3.2 eV, 4.6 at 4.2 eV, 3.0 at 5.2 eV and 7.0 at 7.1 eV.", "Sunlight (AM1.5G) offers 3.0 mA/cm² above the band gap of 2.82 eV, of which a film 500 nm thick on a mirror, with no reflection at its front, absorbs 1.3 by direct transitions. With only the radiative loss of a perfect absorber with that gap, a film's efficiency would be 3.1%.", "The order of its spins splits polarisations that the given structure makes alike, so the spread of the onsets is unsure, and the birefringence may owe something to that order.", "The remaining notes are on the crystal's structure and ground state.", "The crystal's relaxation began in space group C2/m with 9 atoms in the primitive cell, and ended within 0.03 Å of the higher symmetry of space group P-3m1.", "The crystal's strongest bonds, judged by their lengths, formed layers before its relaxation, and now form a three-dimensional network.", "The crystal lies 23 meV per atom above another structure of this formula, one from Alexandria in space group Fm-3m."]}, "run_times": {"this_property": ["HSE06 single point with band energies (18 atoms, 18 k-points, bands at 9 k-points, spin-polarised): 2.2 min on 16 vCPUs (Intel Xeon).", "r²SCAN+rVV10 single point with independent-particle optics (18 atoms, 96 k-points, 177 bands, k·p interpolation between the k-points, spin-polarised): 93 s on 16 vCPUs (Intel Xeon).", "r²SCAN+rVV10 single point with independent-particle optics (18 atoms, 96 k-points, 1 k-point for the optics, 42 empty bands, spin-polarised): 3.2 min on 16 vCPUs (Intel Xeon).", "Together these used 1.9 vCPU-hours."]}}